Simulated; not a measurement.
{"formula": "Sr3MgTa2O9", "space_group": "P-3m1", "property": "vacancy", "of": {"defect": "O vacancy", "charge": 0}, "method": {"name": "r²SCAN supercell, relaxed in a fixed cell", "program": "dft", "known_error": "In 25 pure metals the vacancy's energy was 0.3 eV from the measured one on average and up to 1.1 eV off, and O's in twelve oxides 0.8 eV and up to 1.9; no alloy or metallic compound was checked, and of magnetic compounds only two oxides, whose O vacancies were 0.3 and 0.9 eV too high."}, "notes": ["Only the neutral defect was calculated, though in a crystal with a gap a charged one may cost less.", "An element's sites are numbered in the order in which the structure lists them.", "The values leave out spin–orbit coupling.", "The remaining notes are on the crystal's structure and ground state.", "A real form can lie above another if it is made at high pressure or temperature. DFT can also misrank two forms, as r²SCAN puts rutile above anatase, and hcp Co above bcc.", "In a wide-gap oxide of Ti, V, Nb, Ta, Mo or W, the gap in r²SCAN is typically 0 to 15% below the measured edge of absorption, by our tests."], "values": {"formation_energy_with_its_atom_put_in_its_element_eV": null, "element_as": null, "change_of_net_moment_muB": null}, "structure": {"cell": {"a": 5.656, "c": 6.954}, "sites": [["Sr", "1a", 0, 0, 0], ["Sr", "2d", "1/3", "2/3", 0.3376], ["Mg", "1b", 0, 0, 0.5], ["Ta", "2d", "1/3", "2/3", 0.8209], ["O", "3e", 0.5, 0, 0], ["O", "6i", 0.1692, 0.8308, 0.672]], "relaxed_in": "r²SCAN", "starting_structure": "a calculated one from the Materials Project"}, "ground_state": {"method": "r²SCAN", "program": "dft", "energy_above_hull_meV_per_atom": 10, "magnetic_order": "none"}, "notes_on_the_results": {"notes": ["Its energy isn't settled. The crystal itself has a lower form, into which the defect lets it relax. With the atom put back, the supercell of 120 atoms relaxes to 12 meV per atom under the crystal, or 1.38 eV in all. There O has moved furthest, by 0.31 Å, and to within 0.1 Å the space group is P2_1/c. In a supercell of 120 atoms that repeats every 11.3 Å, the calculation gave 7.01 eV for the vacancy on O2, against O₂ molecules. The vacancy is set against the supercell relaxed without it, which lies 1.38 eV under the undistorted crystal. A lone vacancy's energy in this crystal may be very different, so nothing here counts as a value. A learned potential (PET-OMat) finds the crystal itself ready to distort, as DFT does, so DFT started from the undistorted crystal. Other minima weren't looked for, and one may be lower.", "The remaining notes are on the crystal's structure and ground state.", "The crystal lies 10 meV per atom above another structure of this formula, one from our own calculations in space group P-3c1."]}, "run_times": {"this_property": ["The learned potential PET-OMat, relaxations of a supercell with a vacancy (119 atoms, 2 defect positions): 2.0 min on 16 vCPUs (Intel Xeon).", "r²SCAN relaxation in a fixed cell, 3 runs (9 k-points): from 73 s (119 atoms, 7 steps) to 2.7 min (120 atoms, 8 steps) on 16 vCPUs (AMD EPYC), summing to 5.9 min.", "r²SCAN single point, 6 runs: from 52 s (119 atoms, 9 k-points, spin-polarised) to 2.7 min (120 atoms, 18 k-points) on 16 vCPUs (AMD EPYC), summing to 10 min.", "r²SCAN single point, 2 runs (15 atoms): 6 s (72 k-points) and 7 s (144 k-points) on 4 vCPUs (AMD EPYC).", "Together these used 4.9 vCPU-hours.", "Its runs, timed or not, include those on the perfect crystal, but not any shared ones behind its element's energy."]}}